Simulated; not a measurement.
{"formula": "Cs2PdC2", "space_group": "P-3m1", "property": "Bader charges", "method": {"name": "r²SCAN, with Bader's analysis of the density", "program": "our DFT code", "known_error": "In our tests on over 100 crystals, our DFT code's and VASP's mean charges of an element differed by 0.01 e in the median, and by about 0.3 e at most, in perchlorates, where our DFT code's match a calculation with all the electrons."}, "notes": ["A Bader charge is not an oxidation state: in a salt it's usually smaller, and in an alloy it also counts how the atoms share the space.", "Our own script averages the atoms' charges, and gives any maximum of the density on a bond between two like atoms of a non-metal or metalloid to those atoms.", "The remaining notes are on the crystal's structure and ground state.", "In an intermetallic compound, boride, carbide or silicide of a transition metal, the gap in r²SCAN can be too wide as well as too narrow."], "values": {"mean_charges_e": {"Cs": 0.76, "Pd": -0.26, "C": -0.64}, "mean_basin_volumes_Å3": {"Cs": 39.7, "Pd": 31.6, "C": 17.3}}, "structure": {"cell": {"a": 5.678, "c": 5.279}, "sites": [["Cs", "2d", "1/3", "2/3", 0.2758], ["Pd", "1a", 0, 0, 0], ["C", "2c", 0, 0, 0.3804]], "relaxed_in": "r²SCAN", "starting_structure": "a measured one from the Crystallography Open Database"}, "ground_state": {"method": "r²SCAN", "program": "our DFT code", "energy_above_hull_meV_per_atom": 0, "magnetic_order": "none"}, "run_times": {"this_property": ["Our DFT code, r²SCAN single point with Bader charges (5 atoms, 336 k-points): 6 s on 4 vCPUs (AMD EPYC)."]}}